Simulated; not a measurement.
{"formula": "TlSrI3", "space_group": "Cmcm", "property": "refractive index and optical absorption", "method": {"name": "r²SCAN+rVV10 by independent particles, moved to HSE06's gap, without excitons, local fields, phonons or spin–orbit coupling", "program": "dft", "known_error": "In our tests on 54 crystals with direct gaps over 1.2 eV, it missed the refractive index measured below the gap by 3% on average, while Abbe numbers were about a quarter too high, and absorption near the edge was often only half the measured."}, "notes": ["If p, d or f levels of Tl and I form a band edge, spin–orbit coupling mixes them, which can brighten a weak or forbidden transition, though not one that parity forbids, and can shrink the spread between polarisations.", "The onsets share the error of HSE06's gap. In our tests on ten halides of Tl or Pb, HSE06 without spin–orbit coupling missed the measured gap by 0.3 eV on average, either way.", "In our tests on five halides of Tl or Pb, HSE06's gap with the coupling was 0.4 to 1.0 eV narrower than the measured one.", "Coordinates of k are in the reciprocal axes of the conventional cell.", "The remaining notes are on the crystal's structure and ground state.", "Without spin–orbit coupling, the gap in r²SCAN+rVV10 of a halide of Tl or Pb is typically about 10% too narrow.", "With spin–orbit coupling a gap in r²SCAN+rVV10 is usually too narrow, so it needn't be nearer the real one than the gap without."], "caution": "Some of these results are doubtful; see the notes after them.", "structure": {"cell": {"a": 4.698, "b": 15.104, "c": 11.87}, "sites": [["Tl", "4c", 0, 0.2494, 0.25], ["Sr", "4a", 0, 0, 0], ["I", "4c", 0, 0.9158, 0.25], ["I", "8f", 0, 0.3569, 0.5603]], "relaxed_in": "r²SCAN+rVV10", "starting_structure": "a calculated one, made by putting other elements into a structure from the Materials Project or the Crystallography Open Database and relaxing it with the learned potential PET-OMat"}, "values": {"refractive_index_at_long_wavelengths": 2.08, "electronic_permittivity": 4.32, "refractive_index_at_589_nm": 2.16, "refractive_index_at_589_nm_by_polarisation": {"along a": 2.19, "along b": 2.16, "along c": 2.14}, "birefringence_at_long_wavelengths": 0.051, "birefringence_at_589_nm": 0.059, "abbe_number": 18, "onset_of_direct_absorption_at_1_per_μm_eV": 4.35, "onset_above_band_gap_eV": 0.21, "onset_of_direct_absorption_at_10_per_μm_eV": 4.77, "direct_absorption_at_589_nm_per_μm": 0, "efficiency_of_an_ideal_solar_cell_0.5_μm_thick_by_direct_absorption_percent": 0.0}, "ground_state": {"method": "r²SCAN+rVV10", "program": "dft", "energy_above_hull_meV_per_atom": 11, "magnetic_order": "none"}, "notes_on_the_results": {"notes": ["Every transition is moved up by 0.44 eV, which makes the least direct gap 4.29 eV, as in HSE06. The band gap in HSE06 is 4.13 eV, and without phonons nothing is absorbed between the two.", "The transition across r²SCAN+rVV10's least direct gap, at a point near k = (0, 0.82, 0), is weak: its Kane energy 2|p|²/m is 0.69 eV, as a mean over polarisations (0.00 along a, 2.1 along b and 0.00 along c). The first transition at that point whose mean Kane energy is 1 eV or more lies 0.17 eV higher.", "Some polarisation reaches 1 per μm at 4.29 eV, and at 4.50 eV all of them do, a spread of 0.21 eV. By axis, it is first reached at 4.50 eV along a, 4.29 eV along b and 4.44 eV along c.", "Up to 11 eV, the mean ε₂, smoothed by 0.1 eV, has peaks of 12 at 5.5 eV and 4.4 at 9.2 eV.", "Spin–orbit coupling, which is left out, narrows the least direct gap by 0.46 eV, and may move the onsets by as much.", "The remaining notes are on the crystal's structure and ground state.", "Learned potentials relaxed some other structures of this formula and put them higher, and DFT didn't calculate them, so one may still be lower."]}, "run_times": {"this_property": ["HSE06 single point with band energies (10 atoms, 12 k-points, bands at 6 k-points): 28 s on 16 vCPUs (Intel Xeon).", "r²SCAN+rVV10 single point with independent-particle optics (10 atoms, 48 k-points, 24-point k-mesh for the optics, 154 bands, k·p interpolation between the k-points): 2.6 min on 4 vCPUs (Intel Xeon).", "r²SCAN+rVV10 single point with independent-particle optics (10 atoms, 48 k-points, 1 k-point for the optics, 42 empty bands): 64 s on 4 vCPUs (Intel Xeon).", "Together these used 22 vCPU-minutes."]}}